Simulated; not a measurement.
{"material": "amorphous Si₀.₉Zr₀.₁O₂ on monolayer WS₂", "family": "amorphous insulators on monolayer channels", "design": {"channel": "WS2", "host": "Si", "guest": "Zr", "share": 0.1, "nitrogen": 0}, "what": "one cell of amorphous Si₀.₉Zr₀.₁O₂", "formula": "Zr4O76Si34", "method": "Quenched from the melt with the learned potential PET-MAD, which also gave the vibrations, and relaxed with its cell in r²SCAN (our DFT code). The gap with vibrations is from one snapshot, so its difference from the gap at rest is noisy. A gap is at Γ. It passes over one filled level for every 20 anions, and up to as many empty ones that are spread over fewer than ten atoms. The optical permittivity is from r²SCAN in VASP.", "check_against_measurements": {"summary": "This method failed its check, against 20 barriers for holes by photoemission on MoS₂ and WS₂ of one or more layers. A change of insulator was 1.31 eV off (root mean square), where 0.5 was allowed and predicting no change gives 1.28. The values were 1.0 eV off, and the worst, one each of TiO₂ and ZnO, 2.5 eV. Three changes of channel on silica were 0.95 eV off, against 0.57. Six conduction edges by internal photoemission were from 0.4 eV too low to 1.4 eV too high. These figures are from before hydrogen was tethered to the anions in the melt. The channel's gap, which the barrier for electrons subtracts, is unchecked, as are the density, the permittivity and the bonds.", "properties": {}}, "caveats": ["By our own rule, a cell is partly crystallised if its cations' strongest Bragg peak is over half a perfect crystal's. Glassy ones have 0.15 to 0.4 of it, and some lie between.", "The hybrid's gaps of these glasses can miss those of real films by about 2 eV either way. Silica's is 9.9 eV against a measured 8.9 (Afanas'ev and Stesmans, 2000)."], "quench_ps": 13.8, "partly_crystallised": false, "density_g_cm3": 2.437, "optical_permittivity_zz": 2.286, "gap_ev": {"r2scan": 6.134, "hse06": 7.356, "dielectric_dependent_pbe0": 9.818, "dielectric_dependent_pbe0_with_vibrations": 9.397}, "cations": {"Si": {"anions_around": 3.971, "median_bond_angstrom": 1.619}, "Zr": {"anions_around": 5.0, "median_bond_angstrom": 2.01}}, "largest_force_left_ev_angstrom": 0.027, "structure_from_learned_potential": {"lattice_angstrom": [[11.987, 0.0, 0.0], [0.0, 11.987, 0.0], [0.0, 0.0, 11.987]], "sites_fractional": [["O", 0.0645, 0.7173, 0.3], ["O", 0.3028, 0.9589, 0.8093], ["O", 0.7397, 0.3874, 0.5117], ["O", 0.2552, 0.3127, 0.7342], ["Si", 0.2459, 0.6645, 0.728], ["Si", 0.8918, 0.8914, 0.516], ["Si", 0.7525, 0.3424, 0.6382], ["Si", 0.075, 0.3615, 0.143], ["O", 0.4734, 0.1602, 0.3821], ["O", 0.9569, 0.6072, 0.6953], ["O", 0.2512, 0.8686, 0.997], ["Si", 0.723, 0.0015, 0.9069], ["O", 0.9447, 0.4942, 0.419], ["O", 0.8475, 0.5616, 0.8856], ["O", 0.6628, 0.1175, 0.8621], ["Zr", 0.1114, 0.9494, 0.029], ["Si", 0.4303, 0.2839, 0.4154], ["O", 0.3374, 0.3089, 0.1009], ["O", 0.2577, 0.7421, 0.4068], ["Si", 0.4031, 0.0412, 0.7689], ["O", 0.6879, 0.7741, 0.0557], ["Si", 0.1827, 0.0502, 0.2686], ["O", 0.418, 0.8901, 0.33], ["Si", 0.5557, 0.184, 0.9146], ["O", 0.5157, 0.6447, 0.1415], ["O", 0.5481, 0.3153, 0.8834], ["Si", 0.2866, 0.2508, 0.211], ["O", 0.0264, 0.4373, 0.245], ["O", 0.7842, 0.1953, 0.1072], ["O", 0.9807, 0.9149, 0.417], ["O", 0.3059, 0.7308, 0.8287], ["O", 0.7472, 0.6373, 0.6992], ["O", 0.8513, 0.9973, 0.869], ["Si", 0.0983, 0.2011, 0.4717], ["O", 0.3687, 0.2926, 0.5354], ["O", 0.1527, 0.2712, 0.2057], ["O", 0.4282, 0.4279, 0.7328], ["O", 0.8446, 0.0078, 0.5687], ["O", 0.059, 0.0473, 0.9101], ["Si", 0.3058, 0.8211, 0.304], ["Si", 0.6738, 0.1157, 0.1112], ["Si", 0.8959, 0.126, 0.6081], ["O", 0.6324, 0.0859, 0.2352], ["O", 0.4247, 0.5954, 0.3369], ["O", 0.9722, 0.3022, 0.0853], ["O", 0.5387, 0.3654, 0.4117], ["O", 0.3183, 0.6604, 0.6146], ["O", 0.4615, 0.8488, 0.9129], ["Si", 0.6732, 0.338, 0.4059], ["O", 0.669, 0.5478, 0.026], ["Si", 0.552, 0.3998, 0.7782], ["Si", 0.3057, 0.4263, 0.7887], ["O", 0.6843, 0.2017, 0.4095], ["O", 0.5565, 0.5843, 0.5918], ["O", 0.3386, 0.5265, 0.131], ["O", 0.7904, 0.374, 0.9805], ["O", 0.6234, 0.8074, 0.3183], ["Si", 0.1377, 0.6713, 0.4028], ["Si", 0.947, 0.0904, 0.8507], ["O", 0.8365, 0.8373, 0.2523], ["Zr", 0.9957, 0.8617, 0.2546], ["Si", 0.2913, 0.428, 0.0522], ["O", 0.3632, 0.124, 0.6716], ["Si", 0.8446, 0.5575, 0.7494], ["O", 0.8655, 0.5322, 0.1137], ["O", 0.014, 0.8412, 0.0851], ["O", 0.4444, 0.1198, 0.872], ["Si", 0.4, 0.6212, 0.2066], ["O", 0.29, 0.1142, 0.2141], ["O", 0.5007, 0.7956, 0.5004], ["O", 0.2104, 0.9159, 0.2843], ["Si", 0.3275, 0.8496, 0.8891], ["Si", 0.5492, 0.8567, 0.8084], ["O", 0.7882, 0.8184, 0.465], ["O", 0.973, 0.173, 0.5073], ["Si", 0.536, 0.8731, 0.3968], ["O", 0.9006, 0.2026, 0.91], ["O", 0.1789, 0.1883, 0.5772], ["O", 0.0705, 0.6796, 0.5168], ["O", 0.7075, 0.0053, 0.0414], ["Si", 0.2933, 0.2317, 0.6313], ["Si", 0.8598, 0.2665, 0.0203], ["Zr", 0.8462, 0.5103, 0.2802], ["Si", 0.5976, 0.1087, 0.3635], ["Si", 0.6139, 0.6221, 0.7081], ["Si", 0.6271, 0.6653, 0.0741], ["O", 0.5691, 0.1768, 0.0491], ["O", 0.1642, 0.5379, 0.3873], ["O", 0.6262, 0.3361, 0.686], ["O", 0.5564, 0.7372, 0.7482], ["Si", 0.7536, 0.7774, 0.3396], ["O", 0.1443, 0.1134, 0.3794], ["O", 0.155, 0.4309, 0.0601], ["Si", 0.7977, 0.5078, 0.9999], ["O", 0.2289, 0.5332, 0.7605], ["O", 0.3385, 0.3112, 0.3195], ["O", 0.9702, 0.1104, 0.72], ["O", 0.6016, 0.5232, 0.8025], ["O", 0.8017, 0.2175, 0.6373], ["Si", 0.0631, 0.4473, 0.3796], ["O", 0.9453, 0.821, 0.6205], ["O", 0.3233, 0.4291, 0.9228], ["O", 0.129, 0.731, 0.7154], ["O", 0.6697, 0.8931, 0.8503], ["Zr", 0.4348, 0.6471, 0.5003], ["O", 0.592, 0.9915, 0.4294], ["O", 0.0799, 0.029, 0.1823], ["Si", 0.0206, 0.7108, 0.6374], ["O", 0.7654, 0.6438, 0.3237], ["O", 0.8279, 0.4284, 0.7097], ["O", 0.103, 0.3292, 0.4282], ["O", 0.7318, 0.3929, 0.2978], ["O", 0.5014, 0.9564, 0.7276], ["O", 0.3243, 0.7357, 0.2012]]}, "structure_after_r2scan": {"lattice_angstrom": [[12.259, -0.012, 0.168], [-0.012, 11.961, -0.217], [0.168, -0.217, 11.788]], "sites_fractional": [["O", 0.0751, 0.7127, 0.2974], ["O", 0.2942, 0.9741, 0.8242], ["O", 0.7313, 0.3891, 0.5112], ["O", 0.2557, 0.3201, 0.7349], ["Si", 0.2467, 0.6715, 0.7293], ["Si", 0.897, 0.8965, 0.5201], ["Si", 0.7524, 0.351, 0.6389], ["Si", 0.0773, 0.3531, 0.1456], ["O", 0.4744, 0.1522, 0.3772], ["O", 0.9483, 0.625, 0.6997], ["O", 0.246, 0.8729, 0.0081], ["Si", 0.7166, 0.0133, 0.8858], ["O", 0.9481, 0.4884, 0.4295], ["O", 0.8493, 0.5683, 0.8938], ["O", 0.6594, 0.1324, 0.8539], ["Zr", 0.103, 0.9464, 0.0237], ["Si", 0.4304, 0.2771, 0.4093], ["O", 0.3329, 0.2988, 0.0892], ["O", 0.2586, 0.7429, 0.4107], ["Si", 0.3957, 0.0472, 0.7725], ["O", 0.6244, 0.7433, 0.9636], ["Si", 0.1899, 0.0417, 0.2677], ["O", 0.429, 0.8759, 0.3307], ["Si", 0.5529, 0.1933, 0.916], ["O", 0.5088, 0.6286, 0.1302], ["O", 0.5425, 0.3257, 0.893], ["Si", 0.2863, 0.2424, 0.2032], ["O", 0.0318, 0.4333, 0.2505], ["O", 0.781, 0.1963, 0.1067], ["O", 0.9831, 0.9138, 0.4154], ["O", 0.3038, 0.745, 0.8284], ["O", 0.7391, 0.6462, 0.7167], ["O", 0.8412, 0.0046, 0.8414], ["Si", 0.1034, 0.2034, 0.472], ["O", 0.3663, 0.2881, 0.5313], ["O", 0.155, 0.2646, 0.2044], ["O", 0.431, 0.4274, 0.7326], ["O", 0.848, 0.0164, 0.5673], ["O", 0.0452, 0.0345, 0.9021], ["Si", 0.3133, 0.8161, 0.3076], ["Si", 0.6726, 0.1168, 0.1049], ["Si", 0.9, 0.1359, 0.6039], ["O", 0.6343, 0.0779, 0.2288], ["O", 0.4304, 0.5945, 0.3398], ["O", 0.9726, 0.293, 0.0951], ["O", 0.5368, 0.3599, 0.4069], ["O", 0.3204, 0.6636, 0.6137], ["O", 0.453, 0.8688, 0.9184], ["Si", 0.6694, 0.3346, 0.4036], ["O", 0.686, 0.5447, 0.0493], ["Si", 0.5493, 0.4063, 0.7857], ["Si", 0.309, 0.4332, 0.789], ["O", 0.6799, 0.1984, 0.4082], ["O", 0.5615, 0.5794, 0.5997], ["O", 0.332, 0.5129, 0.1445], ["O", 0.8053, 0.3767, 0.9854], ["O", 0.6361, 0.7975, 0.3219], ["Si", 0.1425, 0.6725, 0.4045], ["Si", 0.9439, 0.089, 0.8414], ["O", 0.8437, 0.8164, 0.2538], ["Zr", 0.9989, 0.8497, 0.2537], ["Si", 0.2883, 0.421, 0.0533], ["O", 0.356, 0.1261, 0.6741], ["Si", 0.8403, 0.5706, 0.7559], ["O", 0.8799, 0.5336, 0.124], ["O", 0.0105, 0.8354, 0.0796], ["O", 0.4445, 0.1292, 0.8726], ["Si", 0.3998, 0.612, 0.2086], ["O", 0.2893, 0.1061, 0.202], ["O", 0.5099, 0.7917, 0.5044], ["O", 0.2252, 0.914, 0.2902], ["Si", 0.3234, 0.8628, 0.8963], ["Si", 0.5385, 0.8627, 0.809], ["O", 0.795, 0.8208, 0.4738], ["O", 0.9776, 0.1777, 0.5004], ["Si", 0.5434, 0.8651, 0.3972], ["O", 0.9032, 0.1998, 0.9116], ["O", 0.177, 0.1907, 0.5808], ["O", 0.0686, 0.6862, 0.5174], ["O", 0.7051, 0.0092, 0.0237], ["Si", 0.2908, 0.2326, 0.6311], ["Si", 0.8633, 0.2655, 0.0252], ["Zr", 0.8513, 0.5013, 0.2909], ["Si", 0.5974, 0.1028, 0.36], ["Si", 0.6087, 0.6279, 0.7199], ["Si", 0.6049, 0.6466, 0.0406], ["O", 0.5701, 0.1815, 0.0514], ["O", 0.1653, 0.5378, 0.392], ["O", 0.6314, 0.3428, 0.6964], ["O", 0.5409, 0.7412, 0.7459], ["Si", 0.7619, 0.768, 0.35], ["O", 0.1535, 0.1134, 0.3789], ["O", 0.1546, 0.4199, 0.0581], ["Si", 0.811, 0.5105, 0.0112], ["O", 0.2358, 0.5409, 0.7637], ["O", 0.3433, 0.3015, 0.3118], ["O", 0.9752, 0.1212, 0.7132], ["O", 0.5901, 0.5328, 0.8178], ["O", 0.808, 0.229, 0.6352], ["Si", 0.0667, 0.4467, 0.3862], ["O", 0.953, 0.8351, 0.6265], ["O", 0.3256, 0.438, 0.9246], ["O", 0.1292, 0.7323, 0.7187], ["O", 0.659, 0.909, 0.826], ["Zr", 0.4457, 0.6433, 0.5077], ["O", 0.5944, 0.9875, 0.4263], ["O", 0.0852, 0.0145, 0.188], ["Si", 0.0213, 0.7209, 0.6421], ["O", 0.7731, 0.6335, 0.346], ["O", 0.8255, 0.4426, 0.7063], ["O", 0.1114, 0.331, 0.4313], ["O", 0.7341, 0.3864, 0.2961], ["O", 0.484, 0.9551, 0.725], ["O", 0.3279, 0.7267, 0.2023]]}, "run_times": ["r²SCAN and HSE06 on the channel in our DFT code, 2 runs (3 to 12 atoms): 22 to 28 s each on 16 vCPUs (AMD EPYC, Intel Xeon).", "melt, quench and vibrations of the glass with PET-MAD, 6 runs (114 atoms): 2,374 to 2,482 s each on 4 vCPUs (AMD EPYC).", "r²SCAN relaxation of the glass in our DFT code, 6 runs (114 atoms): 124 to 277 s each on 16 vCPUs (AMD EPYC, Intel Xeon).", "levels of the glass in our DFT code, once with HSE06 and twice with dielectric-dependent PBE0, 6 runs (114 atoms): 188 to 464 s each on 16 vCPUs (AMD EPYC, Intel Xeon).", "melt and quench of the film with PET-MAD, 16 runs (135 atoms): 1,825 to 2,632 s each on 4 vCPUs (AMD EPYC).", "relaxation of the sheet on the film with PET-MAD and D3, 16 runs (171 atoms): 343 to 940 s each on 4 vCPUs (AMD EPYC).", "r²SCAN+rVV10 relaxation of the stack in our DFT code, 16 runs (171 atoms): 66 to 147 s each on 16 vCPUs (AMD EPYC, Intel Xeon)."]}